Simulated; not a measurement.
{"defect": "P in place of In (an antisite)", "place": "0.6 Å into the InP from interface 1, the upper cation-terminated (001) face of InP under HfO₂", "stack": "HfO₂ on In-terminated InP(001)", "series": ["P on the In site of InP in a stack of HfO₂ on In-terminated InP(001), by its depth at interface 1, the upper cation-terminated (001) face of InP under HfO₂"], "model": "The clean cell has 221 atoms and is 11.8 × 11.8 Å in the plane. It repeats 16 Å of InP and 12 Å of amorphous HfO₂, with no vacuum. The cell is a periodic stack of 16 Å of InP(001), at its own r²SCAN lattice in the plane, and 12 Å of amorphous HfO₂, of about 9.7 g/cm³. The channel's two faces have 36 In–O and 2 In–H bonds. Two of the crystal's own bonds beside them have opened. The film has just enough oxygen to close every shell. The learned potentials NEP89 and PET-MAD melted the film and cooled it over about 160 ps, with restraints that kept the faces' chosen bonds, the layers and a small dipole, and kept it from crystallising. It was chosen from several such quenches for a clean gap and a weak field in the channel, in r²SCAN. r²SCAN made and undid 24 defects in it, to let it settle, and relaxed its atoms and its period. A real interface has many local structures, and this is only one model.", "method": "Plane-wave PAW DFT in our DFT code, with waves that fade out about a cutoff of 510 eV and end at 561, the one k-point (¼, ¼, ¼) and 0.01 eV of Gaussian smearing. The meta-GGA r²SCAN and the screened hybrid HSE06 each relaxed all the atoms, at a fixed lattice. The learned potential PET-MAD, which knows no charge, relaxed 50 starts near this site and proposed 17 forms. Rough neutral single points, and then the relaxed states' orbitals, suggested which charges could be stable with the Fermi level between about -1.6 and 2.9 eV on HSE06's scale below. No charge past ±4 was tried, nor past ±2 in a cell that differs from the clean one only by an O atom or an added H. r²SCAN relaxed the likeliest forms, and some that were built by rule, with the charge +2, +1, 0, −1 or −2. In each charge that it held, it also relaxed any new form among the lowest two that another learned potential found from those forms and 32 or more distortions. That search had two rounds, whose starts and forms are counted together, repeats included. The second had more and other distortions, and handed up to twice as many forms to r²SCAN. HSE06 relaxed the lowest of them and further starts, with the charge +2, +1 or 0. Each charge's lowest state was then solved again, in every functional, with a free spin and a search for lower electronic states. A charge counts only if it stays at the defect. Its periodic images are removed by this study's own solution of Komsa and Pasquarello's model, with a Gaussian charge and a fitted dipole between layers of calculated permittivity, lined up at the far atoms. As a check, HSE06 relaxed each state again in a cell of twice the area, without that search. A layer's band edges are calculated apart, in the same functional on a k-mesh, and lined up by the potential at its inner atoms. They are the bulk material's, and lack a thin layer's confinement, though a monolayer's are those of the lone sheet. A crystal's have r²SCAN's shift from spin–orbit coupling, which nothing else has, and a glass's lie in the tails of its bands. No energy has vibrations or temperature.", "known_errors": "Against 10 measured levels of dangling bonds at Si and SiC under SiO₂, HSE06 was 0.58 eV off on average (28% of the gap). That failed our check, as it did no better between like cases than predicting no change. On Si its +1/0 levels were on average 0.31 eV too low (28%), and its 0/−1 levels 0.13 eV too high (12%). On SiC those of a C adatom over a second-layer C, which may not be the measured centre, were 2.01 eV too high (62%). Against 46 measured levels of main-group defects in bulk crystals, placed in the middle of such stacks' channels, HSE06 gave a value for 43, and was 0.13 eV off on average (7% of the gap). That missed our marks, but beat predicting no change between like cases. Against 24 measured levels of transition metals placed likewise, HSE06 was 0.18 eV off on average (13% of the gap). That passed our check. Against 9 measured levels in insulators, which are less surely assigned, HSE06 gave a value for 7, and was 0.54 eV off on average (8% of the insulator's calculated gap), mostly too low. That missed our marks, but beat predicting no change between like cases. Against 36 measured valence offsets at insulators, HSE06 was 0.73 eV off on average (36% of their size), mostly too low. That missed our marks, but beat predicting no change between like cases. HSE06's isotropic hyperfine couplings were a median of 22% from 9 measured ones. That missed our marks, but beat predicting no change between like cases. This stack's HSE06 barrier for holes from InP into amorphous HfO₂, as a mean over its interfaces, is 0.15 eV (8%) under one laboratory's measurement. This stack's HSE06 barrier for electrons from the valence edge of InP into amorphous HfO₂, as a mean over its interfaces, is 0.01 eV (0%) over one laboratory's measurement. A 4×4 k-mesh moved r²SCAN's formation energies of seven defects by up to 0.03 eV (about 1%) in a stack on Si that is 12 Å wide, and a Si vacancy's by 0.18 eV (about 5%) in one of 11 Å. The search for forms had one round unless the method says two, and it can miss a lower one, above all in a glass. After one round, a harder search put some charge over 0.1 eV lower in r²SCAN in 18 of 70 random defects, by 0.55 eV on average (19% of those formation energies) and up to 1.3. After two, a third round did so in 8 of 50 others, by 0.47 eV on average (23% of those formation energies) and up to 1.0. A state with fewer than two unpaired electrons had our DFT code's light search for lower electronic states, and its standard one lowered none of 180 such states. In 139 defects, VASP's r²SCAN levels on the same structures differed by 0.02 eV on average (0.8% of the first layer's HSE06 gap).", "notes": ["In HSE06 these atoms have left their sites in the clean stack, by up to 2.0 Å: in charge +2 and +1, O90 and O173. The energies and levels of such a charge include that rearrangement.", "In HSE06's charge +2 and +1 the stack has rebonded well beyond the defect, and an atom over 5 Å away has moved by over 1 Å. Its energy and levels include that rearrangement.", "A cell of twice the area moves HSE06's energy of charge +2 by +0.17 eV and +1 by +0.23 eV, so the values aren't converged to better than that.", "At a level outside the gap of InP, one of the two charges would in time give its carrier to those bands. It stays at the defect here, since this thin cell's gap is wider or its own atoms hold it."], "conventions": "Edges, levels and orbitals count from each functional's own valence edge of InP, where that layer comes nearest to the defect. A formation energy has the Fermi level there, and exchanges atoms with black P and tetragonal In. A solid element has its r²SCAN structure, a dense k-mesh, and no spin unless it's Cr, Mn, Fe, Co or Ni. A hybrid's energy for a metal is a doubtful zero, as the program often warned there of an unstable state, and its search lowered Co and Ni by 0.1 to 0.3 eV an atom. Atoms keep their numbers in the clean stack. The near atoms' places count from the defect's centre, with z across the layers. Each is at its periodic image nearest that, so a bond may cross the cell's edge. An IAO charge is an atom's charge in our DFT code's intrinsic atomic orbitals. A distortion includes any shift of whole layers against each other, which so small a cell can exaggerate.", "the_site_in_the_clean_stack_in_HSE06": {"atoms": [{"atom": "In85", "bonds_angstrom": ["O 2.066", "O 2.178", "P 2.537", "P 2.568"], "bond_angles_degrees": [97.2, 103.5, 106.0, 108.8, 111.6, 128.0], "iao_charge": 0.83}]}, "band_edges_eV": {"HSE06": {"InP": {"valence": 0.0, "conduction": 1.32}, "amorphous HfO₂": {"valence": -1.77, "conduction": 3.79}}, "HISS": {"InP": {"valence": 0.0, "conduction": 1.7}, "amorphous HfO₂": {"valence": -2.18, "conduction": 4.18}}, "TASK": {"InP": {"valence": 0.0, "conduction": 1.78}, "amorphous HfO₂": {"valence": -1.35, "conduction": 3.97}}, "r²SCAN": {"InP": {"valence": 0.0, "conduction": 1.0}, "amorphous HfO₂": {"valence": -1.28, "conduction": 3.16}}, "G₀W₀ from HSE06, in the bulk crystal, on HSE06's scale, with no like correction to the defect's levels": {"known_error": "G₀W₀'s edges aren't shown to be better than the hybrids'. It has no vertex terms or vibrations, its gap of Si is 1.41 eV, or 26% over the 1.12 measured at room temperature, and a start from r²SCAN made seven crystals' gaps 6 to 15% narrower.", "InP": {"valence": -0.57, "conduction": 0.9}}}, "lowest held charges as the Fermi level rises through the gap of InP": {"HSE06": ["+2"], "HISS": ["+2", "0"], "TASK": ["+2", "0"], "r²SCAN": ["+2", "0"]}, "charge_transition_levels": [{"charges": "+2/+1", "eV": {"HSE06": 1.44, "HISS": 1.73, "TASK": 1.41, "r²SCAN": 1.08}, "against InP": {"over the conduction edge": ["HSE06", "HISS", "r²SCAN"], "in the gap": ["TASK"]}, "in_HSE06": {"both_charges_can_be_the_lowest": false, "mass_weighted_distortion_angstrom_root_u": 4.9, "that without the shift of the whole InP against the rest": 4.3, "from the edges of InP, eV": {"over_valence": 1.44, "under_conduction": -0.12}, "from the edges of amorphous HfO₂, eV": {"over_valence": 3.21, "under_conduction": 2.34}, "at the fixed atoms of charge +1": {"vertical_level_eV": 1.0, "relaxation_energy_eV": 0.45}, "eV in a cell of twice the area": 1.51}}, {"charges": "+2/0", "eV": {"HSE06": 1.4, "HISS": 1.65, "TASK": 1.21, "r²SCAN": 0.99}, "against InP": {"over the conduction edge": ["HSE06"], "in the gap": ["HISS", "TASK", "r²SCAN"]}, "in_HSE06": {"both_charges_can_be_the_lowest": true, "mass_weighted_distortion_angstrom_root_u": 23.3, "note": "The two charges differ in their bonds, so the distortion and any relaxation energy include that rebonding, which may have a barrier.", "from the edges of InP, eV": {"over_valence": 1.4, "under_conduction": -0.08}, "from the edges of amorphous HfO₂, eV": {"over_valence": 3.17, "under_conduction": 2.38}, "eV in a cell of twice the area": 1.32}}, {"charges": "+1/0", "eV": {"HSE06": 1.36, "HISS": 1.56, "TASK": 1.01, "r²SCAN": 0.89}, "against InP": {"over the conduction edge": ["HSE06"], "in the gap": ["HISS", "TASK", "r²SCAN"]}, "in_HSE06": {"both_charges_can_be_the_lowest": false, "mass_weighted_distortion_angstrom_root_u": 23.1, "note": "The two charges differ in their bonds, so the distortion and any relaxation energy include that rebonding, which may have a barrier.", "from the edges of InP, eV": {"over_valence": 1.36, "under_conduction": -0.04}, "from the edges of amorphous HfO₂, eV": {"over_valence": 3.13, "under_conduction": 2.42}, "eV in a cell of twice the area": 1.12}}], "U = E(q+1) + E(q−1) − 2E(q), in eV, by q": {"+1": {"HSE06": -0.08, "HISS": -0.17, "TASK": -0.4, "r²SCAN": -0.19}}, "charge_states": [{"charge": "+2", "formation_energy_eV": {"HSE06": -1.82, "HISS": -2.12, "r²SCAN": -0.74}, "in_HSE06": {"net_spin_moment_mu_B": 0, "atoms": [{"atom": "P222", "bonds_angstrom": {"O118": 1.519, "O97": 1.527, "P79": 2.219, "P74": 2.256}, "bond_angles_degrees": [102.3, 107.2, 108.3, 109.7, 113.1, 116.3], "iao_charge": 1.5}, {"atom": "O97", "bonds_angstrom": {"P222": 1.527, "In86": 2.299}, "bond_angles_degrees": [138.1], "iao_charge": -0.88, "iao_charge_in_the_clean_stack": -0.82}, {"atom": "Hf195", "bonds_angstrom": {"O221": 1.984, "O217": 2.013, "O211": 2.022, "O98": 2.04, "O173": 2.06}, "iao_charge": 1.55, "iao_charge_in_the_clean_stack": 1.58}, {"atom": "Hf113", "bonds_angstrom": {"O193": 1.997, "O156": 2.004, "O194": 2.09, "O221": 2.17, "O131": 2.205, "O122": 2.265}, "iao_charge": 1.61, "iao_charge_in_the_clean_stack": 1.6}, {"atom": "O173", "bonds_angstrom": {"Hf195": 2.06, "Hf179": 2.067, "Hf119": 2.127}, "bond_angles_degrees": [104.9, 120.3, 134.4], "iao_charge": -0.79, "iao_charge_in_the_clean_stack": -0.79}, {"atom": "O118", "bonds_angstrom": {"P222": 1.519, "Hf119": 2.144}, "bond_angles_degrees": [144.7], "iao_charge": -0.87, "iao_charge_in_the_clean_stack": -0.75}, {"atom": "Hf179", "bonds_angstrom": {"O206": 2.067, "O173": 2.067, "O153": 2.073, "O214": 2.141, "O170": 2.147, "O100": 2.236, "O125": 2.277}, "iao_charge": 1.55, "iao_charge_in_the_clean_stack": 1.52}, {"atom": "O121", "bonds_angstrom": {"Hf197": 2.026, "Hf180": 2.091, "Hf130": 2.188}, "bond_angles_degrees": [105.6, 111.6, 136.1], "iao_charge": -0.76, "iao_charge_in_the_clean_stack": -0.81}], "new_bonds_angstrom": {"P74–P222": 2.26, "P79–P222": 2.22, "O90–Hf163": 2.41, "O97–P222": 1.53, "Hf113–O122": 2.27, "O118–P222": 1.52, "Hf119–O173": 2.13, "O146–Hf213": 2.72, "O209–Hf210": 2.62}, "broken_bonds_angstrom": {"O97–Hf195": 3.08, "Hf113–O173": 4.34, "O118–Hf179": 4.58, "O118–Hf195": 3.83, "O121–Hf168": 3.08, "Hf152–O156": 3.14, "Hf163–O201": 3.37}, "largest_move_of_a_host_atom_angstrom": {"within 5 Å": 2.69, "beyond": 1.39}, "included_correction_for_periodic_images_eV": 0.1, "near_atoms_angstrom": {"P222": [0.02, -0.13, -0.27], "O97": [1.02, 0.87, 0.33], "O118": [-0.74, -1.0, 0.72], "P74": [-1.5, 1.02, -1.46], "P79": [1.12, -1.64, -1.47], "O211": [-0.99, 0.84, 2.66], "Hf119": [-1.19, -1.3, 2.8], "In86": [2.48, 2.48, -0.41], "O173": [0.78, -0.81, 3.44], "Hf195": [0.86, 1.25, 3.38], "In69": [-0.29, 2.57, -3.14], "In70": [2.71, -0.34, -3.03], "In82": [-2.92, 2.84, -0.31], "In88": [2.41, -3.39, 0.03], "O90": [-2.13, -2.94, 2.11], "O217": [0.95, 3.15, 2.72], "In66": [-3.19, -0.41, -2.87], "In71": [-0.35, -3.19, -2.95], "O98": [2.86, 1.43, 3.03], "O100": [2.58, -3.24, 2.16], "O125": [0.18, -3.39, 3.41], "O206": [3.63, -1.2, 3.36], "Hf179": [2.05, -2.29, 4.11], "O221": [0.5, 2.09, 5.14], "O214": [0.8, -2.24, 5.85], "O131": [-0.83, -0.03, 6.27], "O170": [2.61, -4.34, 4.44], "O153": [3.37, -1.94, 5.67], "Hf113": [0.6, 1.37, 7.19], "O194": [2.38, 2.47, 7.16], "O193": [-1.23, 1.98, 7.7], "O156": [1.13, -0.4, 7.96], "Hf180": [-0.95, 5.69, 7.32], "O122": [0.69, 2.54, 9.13], "O121": [-1.89, 4.27, 8.53], "Hf197": [-1.3, 2.7, 9.67], "Hf130": [-3.62, 5.29, 9.41]}}, "change of HSE06's formation energy in a cell of twice the area, eV": 0.17, "higher_forms_without_the_electronic_search": {"HSE06": [{"eV_higher": 0.29, "net_spin_moment_mu_B": 0, "new_bonds_angstrom": {"P74–P222": 2.26, "P79–P222": 2.21, "In86–O217": 2.15, "O90–P222": 1.56, "H96–Hf119": 2.35, "O97–P222": 1.5}, "broken_bonds_angstrom": {"In84–O90": 2.6, "O97–Hf195": 2.98, "Hf145–O217": 3.37}}], "r²SCAN": [{"eV_higher": 0.5, "net_spin_moment_mu_B": 0, "new_bonds_angstrom": {"P74–P222": 2.26, "P79–P222": 2.22, "O90–P222": 1.56, "H96–Hf119": 2.28, "O97–P222": 1.52}, "broken_bonds_angstrom": {"In84–O90": 2.7, "H96–Hf161": 3.46, "O97–Hf195": 3.08}}, {"eV_higher": 0.93, "net_spin_moment_mu_B": 0, "new_bonds_angstrom": {"P74–O118": 1.65, "P79–P222": 2.28, "O97–P222": 1.59, "Hf113–O122": 2.36, "O118–P222": 1.63, "Hf119–O173": 2.17, "Hf119–P222": 3.03}, "broken_bonds_angstrom": {"Hf113–O173": 4.26, "O118–Hf119": 3.62, "O118–Hf179": 6.08, "O118–Hf195": 4.19, "Hf152–O156": 3.0}}, {"eV_higher": 1.08, "net_spin_moment_mu_B": 0, "new_bonds_angstrom": {"P74–P222": 2.21, "O90–Hf163": 2.4, "O97–P222": 1.54, "Hf113–O122": 2.33, "O118–P222": 1.53, "Hf119–O173": 2.11, "O146–Hf213": 2.42, "O209–Hf210": 2.58, "O211–P222": 1.61}, "broken_bonds_angstrom": {"Hf113–O173": 4.26, "O118–Hf179": 4.56, "O118–Hf195": 3.73, "O121–Hf168": 3.0, "O135–Hf191": 3.09, "Hf152–O156": 3.11, "Hf163–O201": 3.18}}, {"eV_higher": 2.06, "net_spin_moment_mu_B": 0, "new_bonds_angstrom": {"P74–P222": 2.24, "P79–P222": 2.37, "O97–P222": 1.52, "O211–P222": 1.55}, "broken_bonds_angstrom": {"O97–Hf195": 3.33, "Hf195–O211": 3.28}}]}}, {"charge": "+1", "formation_energy_eV": {"HSE06": -0.38, "HISS": -0.39, "r²SCAN": 0.35}, "in_HSE06": {"net_spin_moment_mu_B": 1, "atoms": [{"atom": "P222", "bonds_angstrom": {"O118": 1.536, "O97": 1.55, "P79": 2.228, "P74": 2.304}, "bond_angles_degrees": [100.3, 104.4, 108.1, 110.8, 112.6, 120.3], "iao_charge": 1.37}, {"atom": "O97", "bonds_angstrom": {"P222": 1.55, "In86": 2.261}, "bond_angles_degrees": [132.7], "iao_charge": -0.87, "iao_charge_in_the_clean_stack": -0.82}, {"atom": "Hf195", "bonds_angstrom": {"O221": 1.998, "O217": 2.015, "O211": 2.019, "O98": 2.044, "O173": 2.057}, "iao_charge": 1.55, "iao_charge_in_the_clean_stack": 1.58}, {"atom": "Hf113", "bonds_angstrom": {"O193": 1.999, "O156": 2.007, "O194": 2.091, "O221": 2.167, "O131": 2.196, "O122": 2.283}, "iao_charge": 1.61, "iao_charge_in_the_clean_stack": 1.6}, {"atom": "O173", "bonds_angstrom": {"Hf195": 2.057, "Hf179": 2.064, "Hf119": 2.13}, "bond_angles_degrees": [104.6, 120.1, 135.3], "iao_charge": -0.78, "iao_charge_in_the_clean_stack": -0.79}, {"atom": "O118", "bonds_angstrom": {"P222": 1.536, "Hf119": 2.113}, "bond_angles_degrees": [145.0], "iao_charge": -0.86, "iao_charge_in_the_clean_stack": -0.75}, {"atom": "Hf179", "bonds_angstrom": {"O206": 2.057, "O173": 2.064, "O153": 2.078, "O170": 2.15, "O214": 2.155, "O100": 2.232, "O125": 2.277}, "iao_charge": 1.55, "iao_charge_in_the_clean_stack": 1.52}, {"atom": "O121", "bonds_angstrom": {"Hf197": 2.023, "Hf180": 2.104, "Hf130": 2.187}, "bond_angles_degrees": [105.7, 111.9, 135.7], "iao_charge": -0.76, "iao_charge_in_the_clean_stack": -0.81}], "new_bonds_angstrom": {"P74–P222": 2.3, "P79–P222": 2.23, "O90–Hf163": 2.38, "O97–P222": 1.55, "Hf113–O122": 2.28, "O118–P222": 1.54, "Hf119–O173": 2.13, "O209–Hf210": 2.71}, "broken_bonds_angstrom": {"O97–Hf195": 2.95, "Hf113–O173": 4.32, "O118–Hf179": 4.53, "O118–Hf195": 3.79, "O121–Hf168": 3.06, "Hf152–O156": 3.14, "Hf163–O201": 3.41}, "largest_move_of_a_host_atom_angstrom": {"within 5 Å": 2.65, "beyond": 1.39}, "hirshfeld_spins": {"P222": 0.17, "In82": 0.15, "P74": 0.14, "P79": 0.11}, "hyperfine_couplings_MHz": [{"atom": "In82", "isotope": "In-115", "isotropic": 2149.4, "principal_values": [2110.4, 2122.9, 2214.9]}, {"atom": "In88", "isotope": "In-115", "isotropic": 1297.1, "principal_values": [1277.9, 1281.0, 1332.4]}, {"atom": "P222", "isotope": "P-31", "isotropic": 1038.6, "principal_values": [972.6, 990.0, 1153.3]}, {"atom": "P74", "isotope": "P-31", "isotropic": 1093.4, "principal_values": [1041.4, 1093.2, 1145.7]}], "localised_orbitals": [{"eV": 1.15, "spin": "up", "filling": 1.0, "share_on_the_near_atoms": 0.67, "largest_shares": {"P222": 0.15, "In82": 0.14, "P74": 0.14, "P79": 0.11}}], "included_correction_for_periodic_images_eV": -0.03, "near_atoms_angstrom": {"P222": [0.09, -0.15, -0.28], "O97": [1.07, 0.83, 0.41], "O118": [-0.67, -1.03, 0.72], "P74": [-1.56, 1.09, -1.31], "P79": [1.2, -1.71, -1.42], "O211": [-0.97, 0.82, 2.64], "Hf119": [-1.16, -1.31, 2.76], "In86": [2.44, 2.44, -0.38], "O173": [0.8, -0.82, 3.43], "Hf195": [0.88, 1.24, 3.33], "In69": [-0.37, 2.55, -3.06], "In70": [2.7, -0.37, -3.01], "O90": [-2.13, -2.95, 2.11], "In66": [-3.15, -0.31, -2.8], "In88": [2.45, -3.46, 0.0], "In82": [-3.08, 2.92, -0.35], "O217": [0.96, 3.15, 2.7], "In71": [-0.32, -3.16, -2.91], "O98": [2.89, 1.44, 3.01], "O100": [2.6, -3.27, 2.15], "O125": [0.19, -3.39, 3.39], "O206": [3.64, -1.21, 3.34], "Hf179": [2.07, -2.3, 4.09], "O221": [0.52, 2.07, 5.11], "O131": [-0.83, -0.04, 6.25], "O214": [0.81, -2.25, 5.84], "O170": [2.62, -4.35, 4.44], "O153": [3.38, -1.95, 5.66], "Hf113": [0.6, 1.36, 7.16], "O194": [2.38, 2.46, 7.15], "O193": [-1.23, 1.98, 7.67], "O156": [1.12, -0.41, 7.95], "Hf180": [-0.94, 5.69, 7.31], "O122": [0.69, 2.53, 9.12], "O121": [-1.89, 4.26, 8.52], "Hf197": [-1.3, 2.69, 9.65], "Hf130": [-3.61, 5.29, 9.4]}}, "change of HSE06's formation energy in a cell of twice the area, eV": 0.23, "higher_forms_without_the_electronic_search": {"r²SCAN": [{"eV_higher": 0.78, "net_spin_moment_mu_B": 1, "new_bonds_angstrom": {"P79–P222": 2.29, "O97–P222": 1.57, "O118–P222": 1.58}, "broken_bonds_angstrom": {"O118–Hf179": 3.04, "O125–Hf163": 3.22, "O135–Hf191": 3.21}}, {"eV_higher": 0.93, "net_spin_moment_mu_B": 1, "new_bonds_angstrom": {"P79–P222": 2.18, "O90–Hf163": 2.4, "O97–P222": 1.55, "Hf113–O122": 2.31, "O118–P222": 1.53, "Hf119–O173": 2.16, "O209–Hf210": 2.8}, "broken_bonds_angstrom": {"Hf113–O173": 4.2, "O118–Hf179": 4.11, "O118–Hf195": 3.66, "O121–Hf168": 2.95, "Hf152–O156": 3.08, "Hf163–O201": 3.36}}, {"eV_higher": 1.04, "net_spin_moment_mu_B": 1, "new_bonds_angstrom": {"P74–P222": 2.26, "P79–P222": 2.24, "O97–P222": 1.54}, "broken_bonds_angstrom": {"O97–Hf195": 3.16}}, {"eV_higher": 1.36, "net_spin_moment_mu_B": 1, "new_bonds_angstrom": {"P74–P222": 2.36, "O97–P222": 1.54, "O209–Hf210": 2.79, "O211–P222": 1.66}}]}}, {"charge": "0", "formation_energy_eV": {"HSE06": 0.99, "HISS": 1.17, "r²SCAN": 1.24}, "in_HSE06": {"net_spin_moment_mu_B": 0, "atoms": [{"atom": "P222", "bonds_angstrom": {"O97": 1.554, "P79": 2.334, "P74": 2.366}, "bond_angles_degrees": [104.0, 104.6, 105.3], "iao_charge": 0.74}, {"atom": "O97", "bonds_angstrom": {"P222": 1.554, "In86": 2.169}, "bond_angles_degrees": [149.0], "iao_charge": -0.84, "iao_charge_in_the_clean_stack": -0.82}, {"atom": "Hf195", "bonds_angstrom": {"O173": 2.032, "O98": 2.086, "O221": 2.094, "O211": 2.098, "O118": 2.1, "O217": 2.135}, "iao_charge": 1.56, "iao_charge_in_the_clean_stack": 1.58}], "new_bonds_angstrom": {"P74–P222": 2.37, "P79–P222": 2.33, "O97–P222": 1.55}, "broken_bonds_angstrom": {"O97–Hf195": 3.17}, "largest_move_of_a_host_atom_angstrom": {"within 5 Å": 0.79, "beyond": 1.13}, "included_correction_for_periodic_images_eV": 0.0, "near_atoms_angstrom": {"P222": [0.0, 0.0, 0.0], "O97": [1.11, 1.05, 0.29], "P79": [1.03, -1.58, -1.38], "P74": [-1.53, 1.1, -1.43], "O211": [-0.86, 0.71, 2.75], "O90": [-1.87, -2.2, 1.35], "O118": [0.9, -1.01, 2.91], "Hf119": [-1.14, -1.43, 2.91], "In86": [2.47, 2.57, -0.44], "Hf195": [1.1, 1.01, 3.46], "In70": [2.63, -0.34, -2.96], "In88": [2.38, -3.29, 0.05], "In69": [-0.35, 2.63, -3.11], "In82": [-2.95, 2.89, -0.25], "O217": [1.03, 3.04, 2.81], "In71": [-0.34, -3.12, -2.93], "In66": [-3.18, -0.28, -2.9], "O98": [3.06, 1.46, 2.9], "O173": [1.76, 0.03, 5.11], "O221": [0.31, 2.15, 5.03]}}, "change of HSE06's formation energy in a cell of twice the area, eV": -0.01, "higher_forms_without_the_electronic_search": {"r²SCAN": [{"eV_higher": 0.39, "net_spin_moment_mu_B": 0, "new_bonds_angstrom": {"P79–P222": 2.31, "O90–Hf163": 2.38, "O97–P222": 1.63, "Hf113–O122": 2.37, "O118–P222": 1.57, "Hf119–O173": 2.14}, "broken_bonds_angstrom": {"Hf113–O173": 4.19, "O118–Hf179": 4.39, "O118–Hf195": 3.56, "O121–Hf168": 2.92, "Hf152–O156": 3.1, "Hf163–O201": 3.42}}, {"eV_higher": 0.44, "net_spin_moment_mu_B": 0, "new_bonds_angstrom": {"P79–P222": 2.42, "O97–P222": 1.6, "O118–P222": 1.66}, "broken_bonds_angstrom": {"O125–Hf163": 3.13, "O135–Hf191": 3.21}}, {"eV_higher": 0.63, "net_spin_moment_mu_B": 0, "new_bonds_angstrom": {"P74–P222": 2.34, "P79–P222": 2.28, "O97–P222": 1.56}}, {"eV_higher": 0.73, "net_spin_moment_mu_B": 0, "new_bonds_angstrom": {"P74–P222": 2.48, "O97–P222": 1.56, "O211–P222": 1.81}}]}}], "to_add_to_HSE06's_formation_energies_eV": {"with P from InP that is in equilibrium with the element In": 0.67, "with In from InP that is in equilibrium with the element P": -0.67}, "charges_tried_and_not_held": {"r²SCAN": {"−1": "an electron lay in the stack's own empty states, wholly or in part", "−2": "an electron lay in the stack's own empty states, wholly or in part"}}, "agreement_of_the_functionals": {"formation_energies_of_one_sign": "2 of 3"}, "run_times": ["r²SCAN relaxation in our DFT code (221 atoms): 172 s on 16 vCPUs (AMD EPYC).", "search of the defect's forms with the learned potential PET-MAD, 2 runs (221 atoms): 217 to 243 s each on 16 vCPUs (AMD EPYC).", "r²SCAN single point with a search for lower states in our DFT code (221 atoms): 195 s on 32 vCPUs (AMD EPYC).", "r²SCAN rough single points on the proposed forms in our DFT code, 5 runs (221 atoms): 75 to 308 s each on 16 vCPUs (AMD EPYC 9755, Intel Xeon 6975P-C).", "r²SCAN relaxation in our DFT code, 32 runs (221 atoms): 15 to 35 s each on one H100.", "relaxations with a learned potential, and not DFT, 6 runs (221 atoms): 4 to 12 s each on one shared H100.", "r²SCAN single point with a search for lower states in our DFT code, 3 runs (221 atoms): 19 to 21 s each on one H100.", "HSE06 relaxation in our DFT code (221 atoms): 416 s on 32 vCPUs (AMD EPYC).", "HSE06 single point with a search for lower states in our DFT code (221 atoms): 71 s on one H200.", "HSE06 relaxation in our DFT code, 8 runs (221 to 442 atoms): 26 to 190 s each on one H100.", "HSE06 single point with a search for lower states in our DFT code, 4 runs (221 atoms): 70 to 75 s each on one H100.", "HISS single point with a search for lower states in our DFT code, 3 runs (221 atoms): 86 to 89 s each on one H100.", "HISS single point with a search for lower states in our DFT code (221 atoms): 102 s on one H200.", "TASK single point with a search for lower states in our DFT code, 3 runs (221 atoms): 19 to 22 s each on one H100.", "TASK single point with a search for lower states in our DFT code (221 atoms): 180 s on 32 vCPUs (AMD EPYC)."]}